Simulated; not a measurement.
{"formula": "Fe5Se4", "space_group": "I4/m", "property": "plasma frequency and Fermi velocity", "method": {"name": "r²SCAN", "program": "The DFT code and BoltzTraP2 26.3.1", "known_error": "In our tests on 28 metals, its plasma frequencies missed the measured ones by 13% in the median and were mostly too high, most of all in the magnets Fe and FeSn, at 1.7 and 2.6 times the measured."}, "notes": ["BoltzTraP2 interpolated the bands from 108 irreducible k-points. The sums over the Fermi surface are at 300 K, without spin–orbit coupling. The plasma frequency is Drude's, unscreened. All electrons are taken to have one mean free path λ, which isn't calculated. Correlations that make electrons heavier are left out.", "These are the figures of the magnetic order that is given, and can change much with that order.", "The remaining notes are on the crystal's structure and ground state.", "r²SCAN can give a metal moments that are too large, or that the real one lacks, and can choose the wrong order.", "r²SCAN puts the magnetic metals Cr, Fe and Co too low in energy beside many of their compounds, so this crystal's energy above the hull may be too high."], "structure": {"cell": {"a": 8.866, "c": 3.903}, "sites": [["Fe", "2a", 0, 0, 0], ["Fe", "8h", 0.3335, 0.3971, 0], ["Se", "8h", 0.0678, 0.2725, 0]], "relaxed_in": "r²SCAN", "starting_structure": "a calculated one from the Alexandria database"}, "values": {"plasma_frequency_eV": 1.26, "rms_fermi_velocity_1e5_m_per_s": 1.79, "resistivity_times_mean_free_path_1e-16_ohm_m2": 63.0, "lowest_plasma_frequency_eV": 1.22, "highest_plasma_frequency_eV": 1.34, "resistivity_times_mean_free_path_along_best_axis_1e-16_ohm_m2": 58.3, "resistivity_times_mean_free_path_along_worst_axis_1e-16_ohm_m2": 65.7}, "ground_state": {"method": "r²SCAN", "program": "dft", "energy_above_hull_meV_per_atom": 100, "magnetic_order": "antiferromagnetic"}, "notes_on_the_results": {"notes": ["The plasma frequency is 1.22 eV in the ab plane and 1.34 along c, with a root mean square of 1.26. On their own k-mesh, these sums have 0.32 states per eV and atom at the Fermi level.", "The resistivity times λ is 65.7 × 10⁻¹⁶ Ω m² in the ab plane and 58.3 along c, with a harmonic mean of 63.0."]}, "run_times": {"this_property": ["r²SCAN single point with band energies, 3 runs (18 atoms, 324 k-points, spin-polarised): from 17 s (bands at 44 k-points) to 4.1 min (bands at 320 k-points) on 16 vCPUs, summing to 5.0 min.", "BoltzTraP2, band interpolation and Boltzmann transport, 2 runs (18 atoms, 16 bands): 4 s (44 irreducible k-points) and 4 s (108 irreducible k-points) on 4 vCPUs (AMD EPYC).", "Together these used 81 vCPU-minutes."]}}